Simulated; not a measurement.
{"formula": "W", "space_group": "Pm-3n", "property": "dilute substitutional solute", "of": {"solute": "Te"}, "method": {"name": "r²SCAN supercell, relaxed in a fixed cell and corrected for its strain", "program": "dft", "known_error": "In pure non-magnetic metals, plain r²SCAN missed 22 measured heats of solution by 0.13 eV on average and up to 0.5, 32 changes of volume by 0.6 Å³ and up to 3.8, with transition metals' the worst, and 18 bindings with a vacancy by 0.07 eV and up to 0.2, and all three heats at saturation were 0.3 to 0.7 eV too high."}, "notes": ["One atom of Te took the place of one of W in a supercell of 64 atoms that repeats every 10.1 Å, and the atoms were relaxed in the fixed cell. Each of two unlike sites was calculated.", "No site between the atoms was calculated. Each relaxation kept its starting symmetry, so a lower form with less would have been missed. Zero-point motion and the entropy of vibrations are left out.", "An element's sites are numbered in the order in which the structure lists them.", "The values leave out spin–orbit coupling.", "The remaining notes are on the crystal's structure and ground state.", "A real form can lie above another if it is made at high pressure or temperature. DFT can also misrank two forms, as r²SCAN puts rutile above anatase, and hcp Co above bcc."], "structure": {"cell": {"a": 5.054}, "sites": [["W", "2a", 0, 0, 0], ["W", "6c", 0.25, 0, 0.5]], "relaxed_in": "r²SCAN", "starting_structure": "a calculated one from the Open Quantum Materials Database"}, "values": {"replaces": "W", "site": ["W", "6c", 0.25, 0, 0.5], "heat_of_solution_from_its_element_eV": 2.91, "the_same_with_the_replaced_atom_put_in_its_reference_form_eV": 2.8, "heat_of_solution_at_saturation_eV": null, "change_of_volume_Å3_per_solute_atom": 3.4, "strongest_binding_with_a_neighbouring_vacancy_that_is_not_rare_eV": 1.42}, "ground_state": {"method": "r²SCAN", "program": "dft", "energy_above_hull_meV_per_atom": 111, "magnetic_order": "none"}, "notes_on_the_results": {"notes": ["Its heat of solution on W2 is 2.80 eV, counted from trigonal Te (space group P3_121). It would be 2.81 eV on W1. At saturation the heat on W2 is 2.98 eV, with a chemical potential, counted from the element at 0 K, of −0.18 eV for Te, in equilibrium with solid WTe₂ from the Materials Project. The higher that is, the less dissolves. The heats in these notes put the replaced atom in its element's reference form, which by this method lies 110 meV per atom below the host. That lowers them by as much, or by more where a compound sets one. The heat at saturation isn't settled for this form of the host, and is only for information.", "Relaxing moves the nearest atoms: 6 W by 0.03 Å outwards on average. By the cell's stress and the host's bulk modulus, each atom of Te would swell the crystal by 3.4 Å³, or 21% of a mean atom's volume. No moment was put on the solute.", "Its binding energy with a vacancy of W2 at 2.53 Å is 1.42 eV, so they attract. There the Te, which is on W2, moves 0.34 Å towards the empty site. With other neighbours it is 1.22 eV for W1 at 2.83 Å. Each is counted from the solute and the vacancy in cells of their own, with every cell corrected for its strain. A lone vacancy takes 3.74 eV on W2 and 4.17 eV on W1. A kind that takes over 0.3 eV more than the cheapest is rare, and its binding doesn't count.", "The remaining notes are on the crystal's structure and ground state.", "The crystal lies 111 meV per atom above another structure of this formula, a measured one (COD 9006486) in space group Im-3m."]}, "run_times": {"this_property": ["Choice of a supercell: 2 s on 16 vCPUs (AMD EPYC).", "r²SCAN single point, 3 runs (8 atoms, 1,024 k-points): 7 to 11 s each on 4 vCPUs (AMD EPYC), summing to 27 s.", "r²SCAN single point, 12 runs: from 31 s (63 atoms, 3×3×3 k-mesh, spin-polarised) to 5.0 min (63 atoms, 128 k-points) on 16 vCPUs (AMD EPYC), summing to 24 min.", "r²SCAN relaxation in a fixed cell, 12 runs (3×3×3 k-mesh): from 24 s (64 atoms, 4 steps) to 3.7 min (63 atoms, 7 steps) on 16 vCPUs, summing to 14 min.", "Together these used 10 vCPU-hours.", "Its runs, timed or not, include those on the perfect crystal, but not any shared ones behind its elements' energies and its competing phases."]}}